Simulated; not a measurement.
{"formula": "Sc4Rh2PdAu", "space_group": "R-3m", "property": "Mössbauer parameters", "of": {"nucleus": "197Au"}, "method": {"name": "r²SCAN", "program": "dft", "known_error": "Those of linear gold(I) were 11 to 38% too small, and those of square-planar gold(III) up to 1.9 mm/s off, most of all where the measured one is near zero."}, "notes": ["Spin–orbit coupling is left out, which can move the gradients at and beside Au. In our tests it moved some heavy elements' by next to nothing, and Bi's in Bi₂Se₃ by over half.", "The line was fitted to shifts from −1.47 to +2.45 mm/s, so one outside that range may be further off."], "structure": {"cell": {"a": 4.635, "c": 22.724}, "sites": [["Sc", "6c", 0, 0, 0.1233], ["Sc", "6c", 0, 0, 0.3736], ["Rh", "6c", 0, 0, 0.2509], ["Pd", "3a", 0, 0, 0], ["Au", "3b", 0, 0, 0.5]], "relaxed_in": "r²SCAN", "starting_structure": "a calculated one from the Alexandria database"}, "values": {"sites": {"Au": {"isomer_shift_mm_per_s": null, "quadrupole_splitting_mm_per_s": -0.02}}}, "ground_state": {"method": "r²SCAN", "program": "dft", "energy_above_hull_meV_per_atom": 45, "magnetic_order": "none"}, "notes_on_the_results": {"notes": ["The parameters are for atoms at rest. Velocities are for the γ ray of 77.3 keV. The splitting has the sign of eQVzz, for the ground level's tabulated quadrupole moment Q of +547 mb (Stone, IAEA, INDC(NDS)-0833, 2021).", "At Au the isomer shift comes out as +5.97 mm/s.", "At Au, a coarser mesh of k-points changes the quadrupole splitting by 0.02 mm/s.", "So its gradient, in 10²¹ V/m², isn't given as a value: Vzz = −0.23 along c (towards a neighbouring Sc) and η = 0.", "By Löwdin's projections in the DFT code, Au's d orbitals hold 9.57 electrons, and dxy + dx²−y² − (dxz + dyz)/2 − dz² is 0.00, with z along the axis of Vzz. These counts move charge from anions to cations, so they compare only between sites with like neighbours, and to about 0.03 electron. A positive imbalance makes Vzz more positive, but uneven p orbitals, which aren't counted, often outweigh it.", "The isomer shift is against a source in Pt, from the density at the nucleus by a straight line that is fitted to the measured shifts of 12 sites. It misses those by nearly a fifth of their range, so the shift isn't given as a value."]}, "run_times": {"this_property": ["r²SCAN single point with electric field gradients (8 atoms, 2,916 k-points): 2.1 min on 4 vCPUs (Intel Xeon).", "r²SCAN single point with electric field gradients on a coarser k-mesh as a check (8 atoms, 1,372 k-points): 1.7 min on 4 vCPUs (Intel Xeon).", "r²SCAN single point (8 atoms, 784 k-points): 25 s on 4 vCPUs (AMD EPYC).", "Together these used 17 vCPU-minutes."]}}